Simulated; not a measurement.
{"formula": "TaW2", "space_group": "I4/mmm", "property": "relaxed structure and formation energy", "method": {"name": "r²SCAN", "program": "dft", "known_error": "On alloys and other crystals with few anions or none in our tests, it missed measured formation enthalpies by 0.05 eV per atom and volumes by 1.5% on average. Its competing phases and elements may have used any of our builds. Put on one zero, their energies agreed within 0.13 meV per atom in nine of ten, but about one magnetic run in fifty ended in another state."}, "notes": ["A learned potential took the relaxation's first steps, and DFT finished it. No distortion of lower symmetry was looked for, except any that an order of spins or orbitals brings, so the crystal may be unstable against one.", "The values with spin–orbit coupling rest on a further run, with no atom moved. All the others leave it out.", "The hull is built from a list of measured and predicted phases of these elements, in the same method. Most of those were relaxed by a learned potential and then loosely by DFT, which in a few left the potential's cell as it was.", "In our tests the cohesive energies of 22 transition metals missed by 0.4 eV per atom on average, and a compound carries its elements' errors in proportion.", "The states at the Fermi level are averaged over about 0.1 eV.", "The formation energy is relative to bcc Ta and bcc W."], "caution": "Some of these results are doubtful; see the notes after them.", "values": {"formation_energy_eV_per_atom": -0.119, "energy_above_hull_meV_per_atom": 0, "cohesive_energy_eV_per_atom": 8.08, "band_gap_eV": 0.0, "states_at_fermi_level_per_eV_per_atom": 0.38, "unenhanced_sommerfeld_coefficient_mJ_per_K2_per_mol_of_atoms": 0.91, "density_g_per_cm3": 18.43, "volume_Å3_per_atom": 16.48, "magnetic_order": "none", "formation_energy_with_spin_orbit_eV_per_atom": -0.115, "band_gap_with_spin_orbit_eV": 0.0, "states_at_fermi_level_with_spin_orbit_per_eV_per_atom": 0.44, "dimensions_of_bonding": 3, "is_polar": false, "nearest_neighbours_Å": {"W–W": 2.73, "Ta–W": 2.8}, "neighbours": {"Ta": "10 W (8 at 2.80 and 2 at 3.18 Å) and 4 Ta at 3.20 Å", "W": "9 W (4 at 2.73, 4 at 3.20 and 1 at 3.30 Å) and 5 Ta (4 at 2.80 and 1 at 3.18 Å)"}, "lowest_mixture_of_other_formulas": [{"formula": "Ta3W5", "space_group": "P4/mmm", "share_of_atoms": 0.533, "formation_energy_eV_per_atom": -0.118, "structure_is_by_analogy": true}, {"formula": "Ta2W5", "space_group": "R-3m", "share_of_atoms": 0.467, "formation_energy_eV_per_atom": -0.104, "structure_is_from": "Alexandria"}], "energy_above_that_mixture_meV_per_atom": -8}, "structure": {"cell": {"a": 3.199, "c": 9.661}, "sites": [["Ta", "2a", 0, 0, 0], ["W", "4e", 0, 0, 0.3293]], "relaxed_in": "r²SCAN", "before_relaxation": {"source": "a calculated one from the Open Quantum Materials Database", "space_group": "I4/mmm", "cell": {"a": 3.213, "c": 9.703}, "sites": [["Ta", "2a", 0, 0, 0], ["W", "4e", 0, 0, 0.3297]]}}, "notes_on_the_results": {"notes": ["Another structure of this formula, one built by analogy in space group Fd-3m, lies 185 meV per atom above the crystal.", "Not all of this formula's structures in our list were calculated, and another may lie nearer to the crystal in energy than the one that is 185 meV per atom higher.", "The relaxed crystal is itself among the listed phases, one from OQMD.", "No lower state came from starting with parallel spins."]}, "run_times": {"relaxation_and_ground_state": ["The learned potential PET-MAD, first guess at the structure, which DFT may not use (3 atoms): 13 s on 4 vCPUs (AMD EPYC).", "r²SCAN single point, 4 runs (3 atoms): from 5 s (200 k-points, spin-polarised) to 7 s (800 k-points, spin-polarised, light settings) on 4 vCPUs (AMD EPYC), summing to 23 s.", "r²SCAN relaxation (3 atoms, 800 k-points, 6 steps): 9 s on 4 vCPUs (AMD EPYC).", "r²SCAN relaxation (3 atoms, 4,608 k-points, 6 steps): 9 s on 16 vCPUs (AMD EPYC).", "r²SCAN single point with band energies (3 atoms, 864 k-points, bands at 349 k-points): 8 s on 4 vCPUs (AMD EPYC).", "r²SCAN single point with density of states (3 atoms, 3,087 k-points): 7 s on 4 vCPUs (AMD EPYC).", "r²SCAN+SOC single point with density of states (3 atoms, 3,087 k-points): 9 s on 16 vCPUs (AMD EPYC).", "Together these used 8.8 vCPU-minutes."]}}